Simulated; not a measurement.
{"formula": "SrGa2O4", "space_group": "P2_1", "property": "point defect", "of": {"defect": "O vacancy", "site": ["O", "2a", 0.4293, 0.1685, 0.2643]}, "method": {"name": "HSE06 supercell at one k-point, with the atoms held where r²SCAN left them after a search in PBEsol, and corrected for its size", "program": "VASP 6.6.1, with our DFT code for the band gap and the permittivities, and pydefect 0.10.1 for the correction", "known_error": "Seven anion vacancies' levels were 0.5 eV from measured ones on average."}, "notes": ["Only the nearest neighbours are listed, so longer bonds may be left out.", "The remaining notes are on the crystal's structure and ground state.", "The gap in r²SCAN is typically 20 to 30% too narrow, by our tests."], "caution": "Some of these results are doubtful; see the notes after them.", "structure": {"cell": {"a": 5.316, "b": 8.984, "c": 8.496, "beta": 93.77}, "sites": [["Sr", "2a", 0.1964, 0, 0.0361], ["Sr", "2a", 0.2459, 0.008, 0.49], ["Ga", "2a", 0.1927, 0.6756, 0.3242], ["Ga", "2a", 0.2239, 0.6726, 0.7159], ["Ga", "2a", 0.2694, 0.3449, 0.2024], ["Ga", "2a", 0.2942, 0.333, 0.8094], ["O", "2a", 0.0627, 0.7931, 0.852], ["O", "2a", 0.0894, 0.4841, 0.7298], ["O", "2a", 0.0961, 0.7361, 0.5201], ["O", "2a", 0.1165, 0.1568, 0.7898], ["O", "2a", 0.3419, 0.4925, 0.3469], ["O", "2a", 0.3694, 0.4075, 0.0103], ["O", "2a", 0.3944, 0.8293, 0.2699], ["O", "2a", 0.4293, 0.1685, 0.2643]], "relaxed_in": "r²SCAN", "starting_structure": "a guess, made by putting other elements into another crystal's structure, and relaxing or resizing it with learned potentials"}, "values": {"host_band_gap_eV": 4.81, "stable_charges": [2, 0], "further_charges_may_be_stable": true, "transition_levels": [{"charges": "+2/0", "above_valence_band_eV": 2.42, "below_conduction_band_eV": 2.39}]}, "ground_state": {"method": "r²SCAN", "program": "our DFT code", "energy_above_hull_meV_per_atom": 7, "magnetic_order": "none"}, "notes_on_the_results": {"notes": ["Charges from +2 to 0 were calculated, in a supercell of 56 atoms whose images lie 9.7 Å apart. There, at one mean-value k-point, away from Γ, VASP relaxed ten defect structures with PBEsol, and then, with r²SCAN, the best at each charge that the defect held. A relaxation stops, often at its first step in the second functional, once it is predicted to gain under 4 meV more in the first or 8 meV in the second, and that gain is counted. One that runs out of steps may have up to 50 meV left. The size correction (after Kumagai and Oba) uses a static permittivity of 7.8 to 11.1 by axis. Of three sites it is on the one that is lowest at a charge of +2, by 0.33 and 0.54 eV in PBEsol. Its other charges were started only there, and on another site its levels may differ. Of the eight sites that O has, only three were calculated.", "VASP then ran HSE06 on three of the defect's structures and on the perfect cell, with the atoms held. Those are the states that were stable in r²SCAN or might become so, and the hybrid hasn't tested any other charge. The valence-band top is the perfect cell's highest level, moved by r²SCAN's step from its k-point to the true top, and the gap of 4.8 eV is HSE06's by our DFT code.", "As the Fermi level rises through the gap, the defect's charge goes from +2 to 0. (+2/0) lies 2.42 eV above the valence-band top and 2.39 eV below the conduction-band bottom. It takes more than one electron at once (negative U), and there the charge +1 lies 0.46 eV higher. No negative state was found to be stable in the gap.", "Counting from the valence-band top, the study from r²SCAN's energies, in the same gap, has (+2/0) at 2.30 eV.", "At a charge of +2, one O atom nearby moves 1.8 Å, to lie between two empty sites, and then has 3 Ga at 1.89 to 2.09 Å and 1 Sr at 2.63 Å, while one other O atom moves 1.7 Å towards the site. At a charge of 0, its 2 nearest Ga (at first 1.85 Å away) move about 0.2 Å inwards.", "No run was made at a negative charge, since the search stops where PBEsol shows no level of the defect's own for more electrons, so such a state isn't ruled out.", "HSE06 often makes so wide a gap too narrow, by a few tenths of an eV or, in the widest, by over 2 eV, so levels may lie further from one edge or both than is given, and one just inside the true gap may be missed.", "The remaining notes are on the crystal's structure and ground state.", "The crystal lies 7 meV per atom above another structure of this formula, one from the Materials Project in space group P2_1/c."]}, "run_times": {"this_property": ["Our DFT code, r²SCAN single point (28 atoms, 24 k-points): 35 s on 4 vCPUs (Intel Xeon).", "Our DFT code, HSE06 single point (28 atoms, 16 k-points): 3.2 min on 16 vCPUs (Intel Xeon).", "Our DFT code, r²SCAN single point with band energies (28 atoms, 54 k-points, bands at 4 k-points): 11 s on 16 vCPUs (AMD EPYC).", "Our DFT code, r²SCAN DFPT Γ-point phonons, permittivity and Born charges with their ground state (28 atoms, 24 k-points, further k-points of its own for the field's response): 6.7 min on 16 vCPUs (Intel Xeon).", "pydefect, finite-size charge corrections, 10 runs: 2 to 3 s each on 4 vCPUs, summing to 22 s.", "Its runs, timed or not, include those on the perfect crystal, and the semilocal search for the defect's structures."]}}